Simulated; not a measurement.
{"formula": "Hf2TiRu3", "space_group": "P4/mmm", "property": "orbital make-up of the electronic states", "method": {"name": "r²SCAN, with Löwdin's projections of the states", "program": "our DFT code", "known_error": "In our tests on 61 crystals, our DFT code and VASP agreed within 0.05 eV on a centre and 1 point on a share nine times in ten, but another choice of orbitals often changes a share by 10 to 60% of itself, and typically moves a centre by 0.1 eV, or by 0.3 for an early metal's d and 0.7 for a metal's p."}, "notes": ["Our DFT code projects the states on free atoms' orbitals, made orthogonal by Löwdin's method, and our own script averages over energy, so counts and shares are approximate.", "A shell's centre is the mean energy of the middle 80% of its filled states, over all its element's atoms, and its marks are the means around their 10% and 90% points. Its count includes its share of the bonds, so a formally empty shell has one too.", "Energies are from the Fermi level, and states are counted down to −12 eV, or −17 for Hf 5d and Ti 3d. A shell may have gaps between its marks, so its centre is a mean and needn't be a level. Weight in a distant band can pull a mark far out, and the centre too.", "Densities of states are of both spins, and are converged to about 5%, except beside narrow peaks and in dips. Those at the Fermi level are averaged over about 0.1 eV, so beside a steep edge they take in its tail.", "The rest of the states lies in shells that aren't named, such as most elements' outer s, or in no orbital, as between the atoms. Most metals' empty p shells aren't projected on, so their neighbours' counts and shares take in part of that weight.", "These states are calculated without spin–orbit coupling, which would split Hf 5d."], "structure": {"cell": {"a": 3.179, "c": 9.536}, "sites": [["Hf", "2g", 0, 0, 0.329], ["Ti", "1a", 0, 0, 0], ["Ru", "1d", 0.5, 0.5, 0.5], ["Ru", "2h", 0.5, 0.5, 0.1575]], "relaxed_in": "r²SCAN", "starting_structure": "a calculated one from the Alexandria database"}, "values": {"filled_shells": {"Hf 5d": {"electrons_per_atom": 2.9, "centre_eV": -3.13, "lower_mark_eV": -4.8, "upper_mark_eV": -1.2}, "Ti 3d": {"electrons_per_atom": 2.7, "centre_eV": -2.69, "lower_mark_eV": -4.4, "upper_mark_eV": -1.0}, "Ru 4d": {"electrons_per_atom": 7.4, "centre_eV": -2.94, "lower_mark_eV": -4.5, "upper_mark_eV": -1.6}}, "states_at_the_fermi_level_per_eV_per_atom": 0.2, "mean_states_per_eV_per_atom_in_ranges_from_the_fermi_level": {"−1.5 to 0 eV": 0.45, "−0.3 to 0 eV": 0.2, "0 to 0.3 eV": 0.2, "0 to 1.5 eV": 1.01}, "shares_at_the_fermi_level_percent": {"Ru 4d": 28, "Hf 5d": 27, "Ti 3d": 24, "the rest": 21}, "states_at_the_fermi_level_per_eV_per_atom_of_its_element": {"Hf 5d": 0.16, "Ti 3d": 0.29, "Ru 4d": 0.12}}, "ground_state": {"method": "r²SCAN", "program": "our DFT code", "energy_above_hull_meV_per_atom": 26, "magnetic_order": "none"}, "notes_on_the_results": {"notes": ["Within 1.5 eV of the Fermi level the density of states, per eV and atom and averaged over about 0.1 eV, is highest (1.71) at +1.05 eV. Within 1.5 eV of the Fermi level it is lowest (0.19) at −0.10 eV."]}, "run_times": {"this_property": ["Our DFT code, r²SCAN single point with density of states (6 atoms, 484 k-points, 3,087-point k-mesh for the density of states): 42 s on 4 vCPUs (AMD EPYC)."]}}